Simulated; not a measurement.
{"formula": "CaVBr4", "space_group": "C2/m", "property": "refractive index and optical absorption", "method": {"name": "r²SCAN+U+rVV10 by independent particles, moved to HSE06's gap, without excitons, local fields, phonons or spin–orbit coupling", "program": "dft", "known_error": "We have no test on magnets, and in our tests on 54 other crystals with direct gaps over 1.2 eV, it missed the refractive index measured below the gap by 3% on average."}, "notes": ["In a magnet one shift for all transitions is crude, and those within an ion's own shell, which colour many such crystals, are missing. Local fields would lower the index and the absorption most for light polarised perpendicular to its layers. In our tests on four layered semiconductors, that index less the one within the layers was 0.2 to 0.6 too high, so a large birefringence may be half the real one, and a small one many times too small or of the wrong sign.", "The onsets share the error of HSE06's gap. In our tests on 44 magnetic insulators of 3d metals, HSE06 missed the measured gap, mostly an edge of absorption, by 0.7 eV on average, and was usually too wide.", "The remaining notes are on the crystal's structure and ground state.", "In our tests on five chlorides and bromides, the gap in r²SCAN with a U was up to 1.5 eV too narrow.", "r²SCAN+U+rVV10 can choose the wrong magnetic order, or give one to a crystal that really has none."], "caution": "The crystal's structure or ground state is in some doubt; see the notes after the results.", "values": {"refractive_index_at_long_wavelengths": 1.85, "electronic_permittivity": 3.42, "refractive_index_at_589_nm": 1.89, "refractive_index_at_589_nm_by_polarisation": {"perpendicular to the bc plane": 1.85, "along c": 1.9, "along b": 1.9}, "birefringence_at_long_wavelengths": 0.047, "birefringence_at_589_nm": 0.052, "abbe_number": 34, "onset_of_direct_absorption_at_1_per_μm_eV": 4.33, "onset_above_band_gap_eV": 0.24, "onset_of_direct_absorption_at_10_per_μm_eV": 5.94, "direct_absorption_at_589_nm_per_μm": 0, "efficiency_of_an_ideal_solar_cell_0.5_μm_thick_by_direct_absorption_percent": 0.0}, "structure": {"cell": {"a": 14.314, "b": 3.99, "c": 6.933, "beta": 119.06}, "sites": [["Ca", "2a", 0, 0, 0], ["V", "2d", 0, 0.5, 0.5], ["Br", "4i", 0.1204, 0, 0.4749], ["Br", "4i", 0.3755, 0, 0.0638]], "relaxed_in": "r²SCAN+U+rVV10 (U = 1 eV on V)", "starting_structure": "a calculated one from the Alexandria database"}, "ground_state": {"method": "r²SCAN+U+rVV10", "program": "dft", "energy_above_hull_meV_per_atom": 23, "magnetic_order": "antiferromagnetic", "kind_of_order_is_decided_in_this_method": false}, "notes_on_the_results": {"notes": ["Every transition is moved up by 1.04 eV, which makes the least direct gap 4.15 eV, as in HSE06. The band gap in HSE06 is 4.09 eV, and without phonons nothing is absorbed between the two.", "The transition across r²SCAN+U+rVV10's least direct gap is forbidden or nearly so: its Kane energy 2|p|²/m is under 0.01 eV. The first transition at that point whose mean Kane energy is 1 eV or more lies 1.79 eV higher.", "Some polarisation reaches 1 per μm at 4.31 eV, and at 4.47 eV all of them do, a spread of 0.16 eV. The first polarisation lies along a and the last along b, 90° apart.", "Up to 11 eV, the mean ε₂, smoothed by 0.1 eV, has peaks of 0.31 at 4.6 eV, 1.6 at 6.2 eV, 5.7 at 7.2 eV and 5.4 at 9.3 eV.", "The remaining notes are on the crystal's structure and ground state.", "The magnetic order is undecided, since the lowest states are too close to rank with confidence.", "The gap depends on the order: in r²SCAN+U+rVV10 and on the same k-points, another state, with a net moment of 3.0 μB per formula unit, has a gap that is 0.19 eV narrower."]}, "run_times": {"this_property": ["HSE06 single point with band energies (12 atoms, 25 k-points, bands at 10 k-points, spin-polarised): 87 s on 16 vCPUs (Intel Xeon).", "r²SCAN+U+rVV10 single point with independent-particle optics (12 atoms, 135 k-points, 133 bands, k·p interpolation between the k-points, spin-polarised): 99 s on 16 vCPUs (Intel Xeon).", "r²SCAN+U+rVV10 single point with independent-particle optics (12 atoms, 135 k-points, 1 k-point for the optics, 47 empty bands, spin-polarised): 56 s on 16 vCPUs (Intel Xeon).", "Together these used 65 vCPU-minutes."]}}